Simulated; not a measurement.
{"title": "Te in place of P, by its depth in H-covered InP(001)-2×2", "sort": "surface segregation", "process": "epitaxy on InP from the vapour, or its doping, pretreatment or contamination", "equation": "Te (deep) + P (shallow) → Te (shallow) + P (deep)", "surface": "H-covered InP(001)-2×2: rows of P dimers. One atom of each dimer bears H.", "series": [{"series": "surface segregation, as the dopant changes (its sublattice: anion sites; crystal: InP; face: (001)-2×2; cover: H)", "what_changes": "the dopant", "here": "Te"}, {"series": "surface segregation, as the crystal changes (dopant: Te; its sublattice: anion sites; face: (001)-2×2; cover: H)", "what_changes": "the crystal", "here": "InP"}], "method": {"slab": "The slab has 15 atomic layers, and was built at the bulk's r²SCAN+rVV10 lattice constants. Its lowest two layers are held, as is the underside's ending of H on three dangling bonds in four. The top's reconstruction and cover were chosen, and weren't tested against others. The dopant was relaxed from the lattice's sites, and from those with four neighbours in the lattice also with one bond stretched. No other form, such as an interstitial, was searched for. For this record DFT relaxed all but the 28 held atoms of the slab's 136 (In₅₆P₆₃H₁₆Te), in a periodic cell of 11.77 by 11.77 Å at 90° (1.39 nm²) that is 35 Å high.", "dft": "Plane-wave PAW DFT in our DFT code, with a cutoff of 510 eV (around which the plane waves fade out), a 2×2 mesh of k-points shifted from Γ by 0.5 and 0.5 of a step, Gaussian smearing of 0.02 eV and a dipole correction. Structures were converged on r²SCAN+rVV10's own forces, to 0.03 eV/Å unless a doubt says otherwise, by our optimiser, in which a learned potential only chooses the next point. Each energy is then a single point with a search for lower electronic states, magnetic ones included. The values in HSE06-D3(BJ), rev-vdW-DF2 and RPBE are such single points on r²SCAN+rVV10's structures, and not those methods' own minima or saddles. RPBE has no dispersion term, so can put a state that dispersion binds, as it does a large adsorbed molecule, far too high. The values on a finer k-mesh are single points on the same structures.", "search": "Each slab was relaxed by DFT from the built lattice, with no search for rebuilt forms, so a lower form may exist.", "warnings": "The optimiser's points go through the program's interface for dynamics, which can warn of a trajectory's energy whenever the search jumps to an unrelated structure. A real change of electronic state at a given structure shows against its single point, and is then listed as a doubt."}, "known_errors": ["This sort of step missed our check against measurements. Against 6 measured segregation enthalpies on Si(001) and Ge(001), r²SCAN+rVV10 was off by 0.29 eV on average (53% of their mean size), and too low in 4. On the same structures the error was 0.30 eV (53%) in HSE06-D3(BJ), 0.26 eV (47%) in rev-vdW-DF2, 0.28 eV (51%) in RPBE. Of 9 differences over 0.3 eV between those cases, r²SCAN+rVV10 had the right sign in 8, and was off by 0.39 eV (72%) on average. The references are all one laboratory's, from growth that may not have reached equilibrium, and no compound was checked.", "On our structures, mostly of non-metals, VASP's single points repeated 133 of r²SCAN+rVV10's barriers to 0.008 eV on average (1% of their mean size), and 159 reaction energies to 0.012 eV (1%). A finer k-mesh moved such values by under 0.01 eV on average (under 1%), and by 0.17 eV at most.", "Segregation energies can depend more on the k-mesh than that average, where the dopant gives a carrier. A dopant can also give its carrier to the surface's own states, and its energy then needn't have levelled off by the deep reference's layer.", "Energies are electronic ones, extrapolated to no smearing, with no zero-point, thermal or entropy terms and no spin–orbit coupling. They hold for this slab and coverage, and the slab's size wasn't varied for this case."], "doubts": ["Some of these results are doubtful; see the notes after them."], "values": [{"quantity": "segregation energy to the top atomic layer (a covered site)", "definition": "The neutral slab's energy with the Te atom there, less that with it in the ninth atomic layer, so it's negative where the shallower site is favoured. There is one Te atom to 139 Å² of the face, so neither state is the dilute bulk's. Where a layer has several such sites, the lowest counts. In a covered site the Te atom starts bonded to that site's H.", "eV": {"r²SCAN+rVV10": -0.14, "HSE06-D3(BJ)": -0.2, "rev-vdW-DF2": 0.21, "RPBE": 0.1, "r²SCAN+rVV10 on a finer k-mesh": -0.05}, "agreement": "The slab's 3 methods with dispersion disagree on the sign, and span 0.41 eV, or 293% of r²SCAN+rVV10's value. RPBE, without dispersion, has the opposite sign to r²SCAN+rVV10."}, {"quantity": "segregation energy to the top atomic layer (a threefold site next to one anion)", "definition": "As for the value before, at this site.", "eV": {"r²SCAN+rVV10": -1.02, "HSE06-D3(BJ)": -1.06, "rev-vdW-DF2": -0.65, "RPBE": -0.7, "r²SCAN+rVV10 on a finer k-mesh": -0.94}, "agreement": "The slab's 3 methods with dispersion agree on the sign, and span 0.41 eV, or 40% of r²SCAN+rVV10's value. RPBE, without dispersion, has the same sign as r²SCAN+rVV10."}, {"quantity": "segregation energy to the third atomic layer", "definition": "As for the value before, at this site.", "eV": {"r²SCAN+rVV10": -0.3, "HSE06-D3(BJ)": -0.3, "rev-vdW-DF2": -0.24, "RPBE": -0.24, "r²SCAN+rVV10 on a finer k-mesh": -0.27}, "agreement": "The slab's 3 methods with dispersion agree on the sign, and span 0.06 eV, or 20% of r²SCAN+rVV10's value. RPBE, without dispersion, has the same sign as r²SCAN+rVV10."}, {"quantity": "segregation energy to the fifth atomic layer", "definition": "As for the value before, at this site.", "eV": {"r²SCAN+rVV10": -0.19, "HSE06-D3(BJ)": -0.2, "rev-vdW-DF2": -0.17, "RPBE": -0.16, "r²SCAN+rVV10 on a finer k-mesh": -0.14}, "agreement": "The slab's 3 methods with dispersion agree on the sign, and span 0.03 eV, or 16% of r²SCAN+rVV10's value. RPBE, without dispersion, has the same sign as r²SCAN+rVV10."}, {"quantity": "segregation energy to the seventh atomic layer", "definition": "As for the value before, at this site.", "eV": {"r²SCAN+rVV10": -0.12, "HSE06-D3(BJ)": -0.13, "rev-vdW-DF2": -0.1, "RPBE": -0.09, "r²SCAN+rVV10 on a finer k-mesh": -0.11}, "agreement": "The slab's 3 methods with dispersion agree on the sign, and span 0.03 eV, or 25% of r²SCAN+rVV10's value. RPBE, without dispersion, has the same sign as r²SCAN+rVV10."}], "notes": ["In HSE06-D3(BJ) the total moment of 4 of the states doesn't fit the number of electrons, since levels are partly filled over the k-points. A state with a gap may lie lower in that method."], "states": {"about": "All of these are r²SCAN+rVV10's, unless a key names another method. An atom's number is its place in the cell, and a bonded neighbour is any atom within about 1.3 times the sum of the covalent radii, which at a saddle can be a mere contact. Bader's charges are left out where their basins were doubtful, and on a slab with covalent bonds between like atoms, where their signs can mislead. Löwdin's are on another scale, and are too positive by the electrons that their orbitals miss, as their mean shows. Atoms' moments are Hirshfeld's. A slab's gap and edges are those of the whole thin slab at its k-points, surface states and underside included, so they aren't the material's own. Those points omit Γ, so they can overstate even the slab's gap, and serve only to compare states. The dipole is the whole cell's, and is positive where its positive end is on top.", "each": [{"state": "Te in the top atomic layer (a covered site)", "formula": "In₅₆P₆₃H₁₆Te", "forms_relaxed_by_dft": 1, "bonded_neighbours_Å": {"Te4": "H135 1.67, In12 2.91, In14 2.91"}, "loewdin_charges_e": {"Te4": 0.14, "mean of all atoms": 0.03}, "moments_muB": {"cell": 1.0, "P5": 0.79}, "gap_eV": {"r²SCAN+rVV10": 0.91, "HSE06-D3(BJ)": 1.41}, "band_edges_from_the_vacuum_eV": {"r²SCAN+rVV10": {"highest_filled": -5.29, "lowest_empty": -4.39}, "HSE06-D3(BJ)": {"highest_filled": -5.54, "lowest_empty": -4.13}}, "dipole_e_Å": -0.29, "positions_Å": "Te4 7.26 4.61 27.83; In12 5.70 2.95 26.03; In14 8.91 6.17 26.03; H135 8.44 3.43 27.95"}, {"state": "Te in the top atomic layer (a threefold site next to one anion)", "formula": "In₅₆P₆₃H₁₆Te", "forms_relaxed_by_dft": 1, "bonded_neighbours_Å": {"Te5": "In13 2.80, In16 2.80"}, "loewdin_charges_e": {"Te5": -0.03, "mean of all atoms": 0.03}, "moments_muB": {"cell": 1.0, "Te5": 0.42, "P4": 0.39}, "gap_eV": {"r²SCAN+rVV10": 0.9, "HSE06-D3(BJ)": 1.3}, "band_edges_from_the_vacuum_eV": {"r²SCAN+rVV10": {"highest_filled": -4.9, "lowest_empty": -3.99}, "HSE06-D3(BJ)": {"highest_filled": -5.13, "lowest_empty": -3.83}}, "dipole_e_Å": -0.21, "positions_Å": "Te5 4.72 7.15 27.90; In13 3.11 5.83 26.02; In16 6.04 8.76 26.02"}, {"state": "Te in the third atomic layer", "formula": "In₅₆P₆₃H₁₆Te", "forms_relaxed_by_dft": 4, "bonded_neighbours_Å": {"Te18": "In12 2.88, In10 2.88, In26 2.92, In28 2.92"}, "loewdin_charges_e": {"Te18": 0.08, "mean of all atoms": 0.03}, "gap_eV": {"r²SCAN+rVV10": 0.0, "HSE06-D3(BJ)": 0.0}, "dipole_e_Å": -0.13, "positions_Å": "In10 9.30 -0.19 26.31; In12 5.51 3.23 26.31; Te18 7.40 1.52 24.99; In26 5.79 -0.11 23.18; In28 9.02 3.15 23.18"}, {"state": "Te in the fifth atomic layer", "formula": "In₅₆P₆₃H₁₆Te", "forms_relaxed_by_dft": 4, "bonded_neighbours_Å": {"Te37": "In30 2.84, In48 2.85, In45 2.85, In31 2.92"}, "loewdin_charges_e": {"Te37": 0.07, "mean of all atoms": 0.03}, "gap_eV": {"r²SCAN+rVV10": 0.0, "HSE06-D3(BJ)": 0.0}, "dipole_e_Å": -0.29, "positions_Å": "In30 6.10 5.76 23.15; In31 2.78 9.09 23.60; Te37 4.36 7.50 21.73; In45 2.80 5.81 20.06; In48 6.06 9.06 20.06"}, {"state": "Te in the seventh atomic layer", "formula": "In₅₆P₆₃H₁₆Te", "forms_relaxed_by_dft": 4, "bonded_neighbours_Å": {"Te51": "In59 2.85, In62 2.85, In45 2.87, In44 2.87"}, "loewdin_charges_e": {"Te51": 0.08, "mean of all atoms": 0.03}, "gap_eV": {"r²SCAN+rVV10": 0.0, "HSE06-D3(BJ)": 0.0}, "dipole_e_Å": -0.42, "positions_Å": "In44 6.15 2.76 20.43; In45 2.78 6.16 20.43; Te51 4.46 4.46 18.84; In59 2.83 2.83 17.16; In62 6.09 6.09 17.16"}, {"state": "Te in the ninth atomic layer", "formula": "In₅₆P₆₃H₁₆Te", "forms_relaxed_by_dft": 4, "bonded_neighbours_Å": {"Te69": "In80 2.84, In77 2.84, In63 2.85, In62 2.88"}, "loewdin_charges_e": {"Te69": 0.08, "mean of all atoms": 0.03}, "gap_eV": {"r²SCAN+rVV10": 0.0, "HSE06-D3(BJ)": 0.0}, "dipole_e_Å": -0.52, "positions_Å": "In62 6.11 5.75 17.54; In63 2.82 9.05 17.44; Te69 4.48 7.38 15.83; In77 2.82 5.78 14.17; In80 6.11 9.02 14.17"}]}, "notes_on_the_results": {"doubts": ["As DFT relaxed the state “Te in the top atomic layer (a covered site)”, Te4–P5 parted.", "The slab is bonded otherwise in the state “Te in the top atomic layer (a covered site)” than in “Te in the ninth atomic layer” (Te4–P5 parted), so the energy between them includes that rebuilding.", "In the state “Te in the top atomic layer (a threefold site next to one anion)”, P4–Te5 has opened to 3.17 Å, so the dopant doesn't have all of that site's bonds."]}, "run_times": ["r²SCAN+rVV10 relaxation in our DFT code, with the learned potential PET-MAD choosing the steps, 18 runs (136 atoms): 298 to 2,306 s each on 32 vCPUs (AMD EPYC, Intel Xeon).", "r²SCAN+rVV10 single point in our DFT code, with a search for lower electronic states, 18 runs (136 atoms): 181 to 788 s each on 32 vCPUs (AMD EPYC, AMD EPYC 9755, Intel Xeon).", "rev-vdW-DF2 single point in our DFT code, with a search for lower electronic states, 6 runs (136 atoms): 156 to 982 s each on 32 vCPUs (AMD EPYC, Intel Xeon).", "RPBE single point in our DFT code, with a search for lower electronic states, 6 runs (136 atoms): 131 to 403 s each on 32 vCPUs (AMD EPYC, Intel Xeon).", "HSE06-D3(BJ) single point in our DFT code, with a search for lower electronic states, 6 runs (136 atoms): 33 to 46 s each on one H100.", "r²SCAN+rVV10 single point in our DFT code, with a search for lower electronic states, 6 runs (136 atoms): 346 to 1,137 s each on 60 vCPUs (AMD EPYC)."]}